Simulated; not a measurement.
{"formula": "Sr6Sn5N2", "space_group": "Pmmn", "property": "electric field gradients and quadrupole couplings", "method": {"name": "r²SCAN", "program": "dft", "known_error": "In our tests on 74 crystals, 83 quadrupole couplings of various elements lay typically 10% from the measured ones, and within 25% four times in five, though small ones can be far off."}, "notes": ["The gradients are for atoms at rest. Vzz is the tensor's principal value of largest size. A coupling is the size of eQVzz/h, for the isotope's tabulated quadrupole moment Q (Stone, IAEA, INDC(NDS)-0833, 2021). A site's number counts its element's sites in the structure's order.", "Spin–orbit coupling is left out, which can move the gradients at and beside Sn. In our tests it moved some heavy elements' by next to nothing, and Bi's in Bi₂Se₃ by over half."], "caution": "Some of these results are doubtful; see the notes after them.", "structure": {"origin_choice": 2, "cell": {"a": 4.288, "b": 18.9, "c": 9.549}, "sites": [["Sr", "2a", 0.25, 0.25, 0.2362], ["Sr", "2b", 0.25, 0.75, 0.1653], ["Sr", "4e", 0.25, 0.0679, 0.8813], ["Sr", "4e", 0.25, 0.612, 0.4485], ["Sn", "2a", 0.25, 0.25, 0.5733], ["Sn", "4e", 0.25, 0.053, 0.2756], ["Sn", "4e", 0.25, 0.6228, 0.8653], ["N", "4e", 0.25, 0.1642, 0.7134]], "relaxed_in": "r²SCAN", "starting_structure": "a guess, made by putting other elements into another crystal's structure, and relaxing or resizing it with learned potentials"}, "values": {"sites": {"Sr1": {"Vzz_1e21_V_per_m2": 4.52, "asymmetry": 0.21, "isotope": "87Sr", "quadrupole_coupling_size_MHz": 33.4, "highest_NQR_line_MHz": 5.54}, "Sr2": {"Vzz_1e21_V_per_m2": 3.87, "asymmetry": 0.44, "isotope": "87Sr", "quadrupole_coupling_size_MHz": 28.5, "highest_NQR_line_MHz": 4.68}, "Sr3": {"Vzz_1e21_V_per_m2": -6.18, "asymmetry": 0.68, "isotope": "87Sr", "quadrupole_coupling_size_MHz": 45.6, "highest_NQR_line_MHz": 7.3}, "Sr4": {"Vzz_1e21_V_per_m2": 3.97, "asymmetry": 0.93, "isotope": "87Sr", "quadrupole_coupling_size_MHz": 29.3, "highest_NQR_line_MHz": 4.52}, "Sn1": {"Vzz_1e21_V_per_m2": -14.7, "asymmetry": 0.53}, "Sn2": {"Vzz_1e21_V_per_m2": -12.3, "asymmetry": 0.61}, "Sn3": {"Vzz_1e21_V_per_m2": -13.2, "asymmetry": 0.13}, "N": {"Vzz_1e21_V_per_m2": -2.12, "asymmetry": 0.75, "Vzz_axis": "at 81° to its shortest bond (to Sn)", "isotope": "14N", "quadrupole_coupling_size_MHz": 1.05, "highest_NQR_line_MHz": 0.979}}}, "ground_state": {"method": "r²SCAN", "program": "dft", "energy_above_hull_meV_per_atom": 29, "magnetic_order": "none"}, "notes_on_the_results": {"notes": ["By Löwdin's projections, N's p orbital along the axis of Vzz holds 1.48 electrons, and the two across it 1.36 each on average. These counts move charge from anions to cations, so they compare only between sites with like neighbours, and to about 0.03 electron. In our tests an imbalance of under 0.2 electron followed the gradient poorly.", "At Sr1, Sr2, Sr3, Sr4, Sn1, Sn2 and Sn3, a coarser mesh of k-points may change the gradient by up to a quarter, or by 0.04 × 10²¹ V/m² where it is small.", "Where the asymmetry is near 1, Vzz's sign and axis say little."]}, "run_times": {"this_property": ["r²SCAN single point with electric field gradients, 2 runs (26 atoms): 25 s (80 k-points) and 30 s (128 k-points) on 16 vCPUs (Intel Xeon).", "r²SCAN single point (26 atoms, 112 k-points): 44 s on 16 vCPUs (Intel Xeon).", "Together these used 26 vCPU-minutes."]}}